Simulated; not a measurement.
{"material": "amorphous Ti₆₁Si₂₇P₁₂", "family": "amorphous metals", "design": {"base": "Ti", "second": "P", "second_percent": 12, "third": "Si", "third_percent": 27, "fourth": null, "fourth_percent": 0}, "nominal_atomic_percent": {"P": 12.0, "Si": 27.0, "Ti": 61.0}, "method": "One cell of this glass, which learned potentials quenched from the melt and DFT then relaxed. One cell's values scatter about the glass's. So fast a quench leaves more disorder than a real glass has, and the composition may really crystallise or unmix. VASP then calculated the cells in r²SCAN at one k-point, without spin. A cell counts as relaxed if no force is over 0.15 eV/Å. For the moduli, our DFT code relaxed the atoms of this cell further, to a tolerance of 0.01 eV/Å, in r²SCAN at one k-point, at VASP's volume and with spin treated as in VASP. No atom moved by more than 0.05 Å. Our DFT code then relaxed the atoms again under each of six strains, at ±1%. A cell gives no moduli if an atom then moves by over 0.15 Å. One k-point is coarse for a metal, so a finer mesh could move the moduli either way. The moduli are Voigt's averages, an upper bound. Neighbours are counted within the mean of their solid-angle shells (but within 0.4 Å of the sum of their covalent radii for a pair of B or P with B, Si, P or Ge), and their means are over the atoms. The mean bond length averages each kind of bond's median. The formation energy is from the elements' crystals and molecules, whose runs had their own cutoff and k-meshes, with no correction.", "check_against_measurements": {"summary": "Against measurements on amorphous metals, this method's mean error, and its root-mean-square error in a change, were: density 3% high and 9% (31 cases); Young's modulus 9% low and 17% (58 cases, and 2 with no value). Over amorphous materials of all sorts, they were 1% high and 2% for 50 bond lengths, and 1% high and 13% for 53 coordination numbers. No formation energy or thermal conductivity was compared. Magnetisations were compared almost only for alloys rich in Fe, Co and Ni. The spins start parallel, so a dilute alloy can keep a moment here and really be no ferromagnet, as Co₄₅Y₅₅ did, with 0.12 T. Moduli for which DFT relaxed the atoms under strain, as here, weren't compared with measurements. In those that were, a learned potential proposed how the atoms shift, which relaxes them less fully, and so gives stiffer values. So this record's method is probably further below measured moduli, on average, than that comparison shows.", "properties": {"density": {"bar": "missed, with an error in a change of 9%, against a bar of 5.5% and 80% for predicting no change", "least_change_taken_as_resolved": "10%"}, "Young's modulus": {"bar": "unchecked", "least_change_taken_as_resolved": "22%"}}}, "atoms_in_the_cell": {"P": 12, "Si": 27, "Ti": 61}, "density_g_per_cm3": 4.368, "youngs_modulus_gpa": 148.635, "mean_coordination": 11.64, "mean_bond_length_angstrom": 2.803, "formation_energy_ev_per_atom": -0.694, "bulk_modulus_gpa": 134.28, "shear_modulus_gpa": 56.493, "failures": [], "structure_from_the_learned_potential": {"cubic_cell_side_angstrom": 11.566, "positions_angstrom": {"P": [[2.613, 3.192, 7.989], [9.3, 2.779, 3.215], [3.707, 5.543, 5.285], [8.876, 6.675, 9.163], [5.701, 1.841, 0.067], [0.42, 5.636, 9.125], [5.72, 8.478, 8.911], [11.21, 7.172, 0.944], [5.785, 4.732, 9.32], [2.241, 9.704, 0.089], [0.991, 4.244, 3.328], [3.514, 1.425, 4.164]], "Si": [[5.861, 0.615, 8.649], [7.802, 4.749, 5.837], [7.185, 9.01, 0.719], [11.082, 3.167, 6.54], [6.852, 1.456, 3.566], [9.934, 10.073, 8.76], [9.202, 2.414, 8.375], [11.29, 6.831, 5.995], [4.865, 9.435, 2.238], [1.367, 1.718, 6.757], [8.853, 10.926, 0.427], [7.902, 5.282, 0.76], [5.981, 4.427, 2.613], [9.76, 2.99, 11.137], [8.044, 9.924, 5.49], [0.234, 11.537, 2.947], [3.122, 3.317, 0.534], [9.896, 0.147, 5.394], [6.441, 8.1, 5.822], [3.58, 6.272, 0.309], [1.007, 0.322, 0.322], [6.485, 1.013, 6.056], [9.612, 9.138, 3.598], [1.233, 9.174, 3.757], [1.823, 11.042, 7.492], [3.648, 10.167, 6.2], [2.172, 7.962, 8.538]], "Ti": [[0.78, 10.051, 9.615], [8.285, 0.084, 7.618], [10.489, 4.715, 4.739], [1.813, 5.643, 7.15], [2.766, 10.859, 2.302], [5.96, 6.109, 4.547], [7.172, 10.269, 9.975], [1.874, 1.197, 9.397], [1.346, 5.299, 1.155], [1.726, 6.465, 4.352], [10.344, 1.333, 1.386], [3.953, 8.397, 4.308], [10.36, 5.602, 10.825], [3.633, 0.424, 11.476], [5.468, 4.378, 0.144], [0.041, 3.216, 8.946], [2.443, 4.628, 10.012], [8.237, 5.093, 3.343], [10.431, 4.418, 1.805], [6.777, 6.249, 7.673], [7.661, 2.756, 1.372], [5.493, 3.207, 4.947], [2.37, 3.381, 5.201], [8.887, 7.414, 1.783], [9.821, 5.067, 7.573], [6.78, 3.015, 7.679], [1.768, 11.478, 4.96], [11.335, 2.038, 4.28], [5.934, 10.239, 7.029], [2.406, 7.908, 1.871], [4.127, 7.595, 6.866], [5.19, 11.174, 4.231], [8.108, 4.349, 9.842], [11.078, 7.172, 3.424], [3.967, 1.25, 6.843], [4.203, 6.646, 9.407], [4.743, 2.187, 2.253], [8.785, 7.185, 5.297], [0.678, 2.836, 11.464], [6.355, 11.459, 1.432], [4.45, 4.534, 7.32], [1.54, 8.689, 6.283], [10.478, 0.567, 10.25], [6.983, 8.846, 3.405], [1.403, 7.459, 10.823], [5.746, 6.924, 1.694], [4.648, 8.862, 11.326], [11.267, 9.694, 1.299], [8.139, 8.625, 7.844], [1.822, 2.063, 2.353], [8.821, 11.474, 3.167], [10.531, 9.431, 6.167], [4.481, 2.579, 9.605], [8.707, 2.359, 5.598], [3.766, 10.151, 8.93], [7.714, 1.424, 10.383], [11.041, 7.722, 8.367], [10.981, 0.575, 7.531], [3.583, 5.017, 2.739], [6.977, 7.044, 10.609], [9.664, 8.549, 10.809]]}}, "structure_relaxed_by_dft": {"cubic_cell_side_angstrom": 11.547, "positions_angstrom": {"P": [[2.707, 3.109, 7.98], [9.221, 2.76, 3.156], [3.647, 5.494, 5.317], [8.839, 6.626, 9.154], [5.643, 1.81, 0.131], [0.648, 5.379, 9.687], [5.761, 8.527, 8.874], [11.185, 7.154, 0.969], [5.622, 4.713, 9.324], [2.138, 9.698, 0.256], [0.964, 4.352, 3.259], [3.379, 1.401, 4.16]], "Si": [[5.973, 0.568, 8.493], [7.7, 4.727, 5.805], [7.173, 9.033, 0.707], [11.131, 3.249, 6.469], [6.818, 1.491, 3.541], [9.976, 9.997, 8.72], [9.19, 2.387, 8.37], [11.273, 6.741, 6.069], [4.859, 9.489, 2.203], [1.388, 1.715, 6.766], [8.837, 10.933, 0.373], [7.825, 5.291, 0.751], [5.916, 4.412, 2.608], [9.655, 3.009, 11.075], [8.113, 9.839, 5.477], [0.16, 0.045, 2.905], [3.111, 3.051, 0.407], [10.117, 0.099, 5.28], [6.452, 8.02, 5.799], [3.672, 6.38, 0.273], [0.963, 0.391, 0.334], [6.485, 1.021, 5.997], [9.581, 9.141, 3.615], [1.231, 9.138, 3.793], [1.841, 11.05, 7.535], [3.612, 10.18, 6.173], [2.21, 8.06, 8.573]], "Ti": [[0.843, 10.058, 9.697], [8.359, 0.044, 7.444], [10.406, 4.741, 4.657], [1.794, 5.656, 7.379], [2.679, 10.872, 2.418], [5.861, 6.075, 4.502], [7.238, 10.26, 9.916], [1.933, 1.254, 9.444], [1.399, 5.248, 0.97], [1.757, 6.485, 4.407], [10.277, 1.388, 1.325], [4.021, 8.455, 4.319], [10.157, 5.615, 10.89], [3.624, 0.271, 11.513], [5.385, 4.335, 0.156], [0.107, 3.158, 8.822], [2.899, 4.529, 9.957], [8.16, 5.069, 3.348], [10.426, 4.412, 1.794], [6.751, 6.226, 7.701], [7.595, 2.801, 1.356], [5.417, 3.171, 4.919], [2.262, 3.406, 5.179], [8.855, 7.384, 1.8], [9.636, 5.008, 7.511], [6.796, 3.026, 7.618], [1.616, 11.456, 4.999], [11.283, 2.125, 4.181], [5.957, 10.193, 6.876], [2.42, 7.87, 1.921], [4.123, 7.601, 6.847], [5.138, 11.226, 4.196], [7.942, 4.31, 9.849], [11.082, 7.187, 3.465], [3.965, 1.223, 6.785], [4.224, 6.749, 9.341], [4.666, 2.197, 2.307], [8.792, 7.144, 5.273], [0.601, 2.992, 11.338], [6.419, 11.468, 1.455], [4.459, 4.521, 7.281], [1.526, 8.653, 6.295], [10.438, 0.576, 10.174], [6.953, 8.859, 3.43], [1.435, 7.48, 10.83], [5.772, 6.97, 1.729], [4.618, 8.892, 11.298], [11.243, 9.696, 1.319], [8.182, 8.546, 7.81], [1.745, 2.11, 2.304], [8.793, 11.525, 3.143], [10.557, 9.348, 6.171], [4.615, 2.388, 9.542], [8.736, 2.327, 5.574], [3.864, 10.264, 8.878], [7.646, 1.433, 10.363], [11.102, 7.557, 8.466], [10.996, 0.576, 7.541], [3.515, 5.017, 2.729], [6.966, 7.075, 10.619], [9.653, 8.552, 10.805]]}}, "run_times": ["tight r²SCAN relaxation in our DFT code, 6 runs (100 atoms): 16 to 43 s each on 16 vCPUs (AMD EPYC).", "r²SCAN relaxations in our DFT code at a strain of each sign, 24 runs (100 atoms): 41 to 127 s each on 16 vCPUs (AMD EPYC, Intel Xeon)."]}